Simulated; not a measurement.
{"formula": "Cu5Al4", "space_group": "I4/mmm", "property": "relaxed structure and formation energy", "method": {"name": "r²SCAN", "program": "dft", "known_error": "On alloys and other crystals with few anions or none in our tests, it missed measured formation enthalpies by 0.05 eV per atom and volumes by 1.5% on average. Its competing phases and elements may have used any of our builds. Put on one zero, their energies agreed within 0.13 meV per atom in nine of ten, but about one magnetic run in fifty ended in another state."}, "notes": ["A learned potential took the relaxation's first steps, and DFT finished it. No distortion of lower symmetry was looked for, except any that an order of spins or orbitals brings, so the crystal may be unstable against one.", "The hull is built from a list of measured and predicted phases of these elements, in the same method. Most of those were relaxed by a learned potential and then loosely by DFT, which in a few left the potential's cell as it was.", "In our tests the cohesive energies of 22 transition metals missed by 0.4 eV per atom on average, and a compound carries its elements' errors in proportion.", "The states at the Fermi level are averaged over about 0.1 eV.", "A label such as Cu1 counts that element's sites, in the structure's order.", "The formation energy is relative to fcc Cu and fcc Al.", "Our list of phases has no other structure of this formula, so none was compared."], "structure": {"cell": {"a": 7.864, "c": 3.743}, "sites": [["Cu", "2a", 0, 0, 0], ["Cu", "8h", 0.3324, 0.3324, 0], ["Al", "8i", 0.3188, 0, 0]], "relaxed_in": "r²SCAN", "before_relaxation": {"source": "a calculated one from the Alexandria database", "space_group": "I4/mmm", "cell": {"a": 7.953, "c": 3.786}, "sites": [["Cu", "2a", 0, 0, 0], ["Cu", "8h", 0.3322, 0.3322, 0], ["Al", "8i", 0.3188, 0, 0]]}}, "values": {"formation_energy_eV_per_atom": -0.162, "energy_above_hull_meV_per_atom": 74, "cohesive_energy_eV_per_atom": 3.92, "band_gap_eV": 0.0, "states_at_fermi_level_per_eV_per_atom": 0.3, "unenhanced_sommerfeld_coefficient_mJ_per_K2_per_mol_of_atoms": 0.71, "density_g_per_cm3": 6.11, "volume_Å3_per_atom": 12.86, "magnetic_order": "none", "dimensions_of_bonding": 3, "is_polar": false, "nearest_neighbours_Å": {"Cu–Al": 2.51}, "neighbours": {"Cu1": "4 Al at 2.51 Å and 8 Cu at 2.64 Å [cuboctahedron]", "Cu2": "6 Al (4 at 2.58 and 2 at 2.62 Å) and 6 Cu (2 at 2.62 and 4 at 2.64 Å) [cuboctahedron]", "Al": "7 Cu (1 at 2.51, 4 at 2.58 and 2 at 2.62 Å) and 5 Al (4 at 2.75 and 1 at 2.85 Å) [cuboctahedron]"}, "lowest_mixture_of_other_formulas": [{"formula": "CuAl", "space_group": "C2/m", "share_of_atoms": 0.711, "formation_energy_eV_per_atom": -0.238, "structure_is_from": "the Materials Project"}, {"formula": "Cu9Al4", "space_group": "P-43m", "share_of_atoms": 0.289, "formation_energy_eV_per_atom": -0.23, "structure_is_from": "the Materials Project"}], "energy_above_that_mixture_meV_per_atom": 74}, "notes_on_the_results": {"notes": ["No lower state came from starting with parallel spins."]}, "run_times": {"relaxation_and_ground_state": ["The learned potential PET-MAD, first guess at the structure, which DFT may not use (9 atoms): 11 s on 4 vCPUs (Intel Xeon).", "r²SCAN single point, 5 runs (9 atoms): from 4 s (320 k-points, light settings) to 29 s (81 k-points, spin-polarised) on 4 vCPUs, summing to 76 s.", "r²SCAN relaxation, 2 runs (9 atoms): 8 s (320 k-points, 6 steps) and 28 s (1,029 k-points, 5 steps) on 4 vCPUs.", "r²SCAN single point with band energies (9 atoms, 375 k-points, bands at 229 k-points): 22 s on 4 vCPUs (Intel Xeon Platinum 8488C).", "Together these used 9.7 vCPU-minutes."]}}